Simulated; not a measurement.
{"film": "Rh", "face": "Rh(111)", "precursor": "Rh(CH2CHCH2)3", "co_reactants": ["chd"], "abbreviations": {"chd": "1,3-cyclohexadiene, C6H8", "C6H6": "benzene, C6H6"}, "about": "A calculated cycle of thermal atomic layer deposition (ALD), in growth on one face of the film itself, so it says nothing of nucleation on another material. Its values are calculated, and use a measurement only where they say so. The precursor and the process may never have been tried, and volatility wasn't calculated. * marks an adsorbed species, (g) a gas and (s) a solid. Formulas show which atoms are joined, and no multiple bonds.", "caveat": "In rev-vdW-DF2's tests of this slab with Cl, CO and an adatom, a finer k-mesh than the energies' moved an energy of adsorption by up to 0.01 eV (0.6%), a wider cell (where the site was the same) by 0.04 eV (2.1%), and more held layers by 0.06 eV (3.0%), where the percentages are of those energies' mean size. The clean slab has no moment in rev-vdW-DF2, but r²SCAN+rVV10 has a magnetic state that is 3 meV an atom lower, which isn't used.", "series": ["Thermal ALD on Rh(111) with chd, in which the metal's precursor changes", "Thermal ALD on Rh(111) from Rh(CH2CHCH2)3, in which the co-reactant changes", "Thermal ALD from Rh(CH2CHCH2)3 and chd, in which the film or its face changes"], "conditions": "Rh(CH2CHCH2)3 at 10 Pa for 2 s, then chd at 100 Pa for 10 s, each followed by 5 s in vacuum.", "method": {"slab": "The slab was cut from the crystal at rev-vdW-DF2's lattice (a = 3.811 Å), and is 6.6 Å thick, with its lowest 50% of atoms held.", "dft": "Plane-wave PAW DFT in our DFT code. Each adsorbed fragment and each step was calculated alone on a slab about 11 to 14 Å wide. Learned potentials proposed poses and paths, and rev-vdW-DF2 gave the structures and the adsorbates' harmonic vibrations. r²SCAN+rVV10, optB88-vdW and RPBE are single points on those. optB88-vdW is close kin to rev-vdW-DF2, so their agreement shows little. RPBE has no dispersion, and can leave a molecule unbound on those structures, which acts as a false barrier to its landing, so its kinetics means little for bulky precursors.", "network": "The steps were listed by rule: the loss of each ligand, the scissions of small fragments, chosen transfers of H and of ligands, and the ways to volatile products. A step outside that list may be faster. A metal complex or silane that any of our cycles doses is taken only in the pose in which it lands, even where a step makes it on the face. Some have a form that is lower by 0.2 to about 2 eV, so such a step can be far too slow. A larger ligand breaks down only by the one or two routes that a rough search with the learned potential PET-MAD found easiest, and takes H in one order. That choice matters: for one Ru precursor, adding other cycles' carbon fragments cut the growth 7 to 600 times, and the precursor's own deposition thousands of times.", "rates": "Harmonic transition-state theory, on the adsorbates' own modes less a saddle's lowest, with those under 50 cm⁻¹ raised to that, and ideal gases with their full entropy. There's no tunnelling, and equivalent paths count once. Diffusion and a molecule's landing in its adsorbed state are assumed to have no barrier. An atom joins or leaves a solid, with no barrier, as a bare adatom. On a flat face a lone one usually lies well above the solid, so the last ligand may leave more easily at a real step or island. A metal atom can also do so with one of the face's O, as at a kink, and in a further run with one halogen. Either can give etching, which may or may not be real. Where DFT's layers of a compound film's own elements, or of Al or Zn, gather into islands, atoms also pass straight between those and the solids, which can speed etching as well as growth, though a step's values are a lone adatom's. Other atoms first have to leave theirs.", "simulation": "Our own mean-field rate equations, with 15 sites a nm² and nothing fitted to measurements, ran from the clean face for up to 100 cycles. Residues can go on building up for thousands, so even a growth that isn't marked as still changing may later fall, or stop. By-products never return, one with a metal, Si or B but no C or H leaves no faster than its vapour pressure in that functional allows (where it isn't also a reactant, and the calculated solids and 100 Pa of O2 can make it up; RPBE's is often many powers of ten above the others', and can give false etching), and the face keeps its structure. In a cycle, residues stay on top and block the face, and a solid that their chemical potentials favour is only noted. The precursor was also run by itself, on the steps that all its cycles on this face share, and once more with its metal's carbides, nitrides, oxides and phosphides free to grow and one atomic layer of the film within reach. Any carbon of its own can also become graphite, with no barrier, in a third such run, and in no other. In those three its own O, and its N except on a nitride, are crowded as its other fragments are. No other solid has a surface of its own, so the model can miss the growth of an oxide that ends a real window. The cycles ended sooner only where they repeated exactly, or were very slow to integrate. Any others are marked as still changing if their deposit varied by over 5% plus 0.005 atoms a nm² in the last 30, unless they swing. A swing's mean can depend on the time steps. Bare foreign adatoms that are under 1e-20 a site name no solid, unless the face also holds islands of them, or bare carbon chains.", "crowding": "A fragment's binding weakens as in DFT's layers of it, or of one with the same two or more atoms other than H, and steeply beyond the densest, which a small cell can make too sharp for a large ligand. Any other, and NH3, is raised by the layer's spreading pressure times its van der Waals footprint, and if it's volatile by at most its binding. Any attraction in DFT's layers is left out, unless single atoms gather into islands. A gas with a calculated vapour pressure counts as volatile above 1e-4 Pa, a sharp switch that can itself start or stop the growth. Only this cycle's own layers lend their curves, so another cycle on this face may crowd the same fragment differently. A molecule that may lie on top of the layer takes almost no room, so one that evaporates slowly can pile up past a layer. A metal complex's saddle is raised as its reactants are, and any other by the mean of its two sides. There are no hydrogen bonds between unlike species, so NH3 and H2O are hindered too much. In 5678 of our rev-vdW-DF2 calculations of a fragment or a saddle in a layer of another, made after this rule was chosen, the mean rise was 0.52 eV, and 0.80 eV by this rule, whose mean error was 0.50 eV (77% of the rises' mean size). 40% of those layers were of O, CO, Cl or F, and 75% on pure metals. A full layer can jam, since a step's products need their whole size in it, which can give a false lack of growth. Growth can be very sensitive to those sizes: making one residue 7% smaller cut one cycle's a hundredfold, and giving fragments that differ only in H their own sizes, in place of one, moved some onsets by over 200 K, in several functionals alike. The model also assumes that H crowds only H, that bare metal atoms crowd only each other, that a co-reactant's own O, N, halogen, Si, B, Al or Zn species crowd only each other (but for O beside a halide or oxide precursor), and that all the rest crowd each other. In DFT's layers those groups do crowd each other. The assumption stands in for a real layer's defects and for reactions on top of it, so the groups' amounts can add up to more than a real face holds. One further run has a single group. Where a layer was calculated in two cells, and its lone fragment binds more strongly in the wider one than in the narrower, that gain is left out, as is any smaller repulsion."}, "checks_against_measurements": ["This model missed our pass mark against published processes (70% of each outcome right, and temperatures within 50 K, better than guessing their median and 75% in order). So did an earlier version, whose cases guided its changes. It ran at its own doses, on flat faces, and is fitted to no case, but wasn't built blind to any. Growth counted, self-limited or not, at any temperature that the paper tried, unless one foreign solid stayed favoured. The figures are rev-vdW-DF2's. Its new cases are too few for a pass. Of 6 processes that grew the metal, it grew it in 3, but all of those are just old cases with one more dose. In 6 that grew an oxide or a nitride, it grew no metal, but nothing else either. For 7 precursors, its temperatures of decomposition were a mean 219 K from the published ones (42% of the absolute temperature; +162 K with its sign), or 120 K (23%; +40 K) if their carbon can become graphite, against 85 K for guessing their median. Many of the published ones are only upper bounds, and one is disputed. On the old cases, which are no test of the changes, it grew the metal in 19 of the 24 that did (RPBE in 4, and rev-vdW-DF2 in 2 if every adsorbate crowds every other), and wrongly in 3 of the 11 that didn't. It was off by 78 K (16%; +58 K) in 18 lowest reported temperatures of growth, against 47 K for guessing, and by 267 K (50%; +255 K) in 8 of decomposition, or 126 K (24%; +37 K) with graphite, against 86 K. Temperatures outside 50 to 650 °C count as those ends, and without graphite 9 of the 15 precursors didn't decompose below 650 °C. Most of the processes that grew the metal burn the ligands of Ru, Rh or Ir, and none confirms the model's growth from a chloride, or of a silicide or an aluminide.", "Against the tabulated enthalpies of 26 whole reactions of 12 precursors (halides, carbonyls and RuO₄), for each molecule of precursor, the mean absolute error was 1.57 eV (47% of the mean size) in rev-vdW-DF2, 1.59 (47%) in r²SCAN+rVV10, 1.94 (57%) in optB88-vdW and 1.76 (52%) in RPBE. Every one was too far uphill in every method, so the methods' spread doesn't show this error. VASP repeated three of them in all but RPBE, and was a further 0.05 to 0.36 eV uphill (2% to 13% of the error). In rev-vdW-DF2, 93 differences between them of over 0.3 eV (5.1 on average) were 15% off, and 95% had the right sign. So rev-vdW-DF2 missed our pass mark (0.5 eV and 15%). For 3 that burn two precursors' ligands, the mean absolute error was 5.53 eV (8.9% of the mean size) in rev-vdW-DF2, 4.46 (7.1%) in r²SCAN+rVV10, 5.67 (9.1%) in optB88-vdW and 4.88 (7.8%) in RPBE. So rev-vdW-DF2 missed our pass mark (the same).", "Against 15 barriers of small molecules on Ru, Rh, Ir and NiAl, derived from measurements (three are those of functionals that match molecular beams, one of them RPBE), the mean absolute error was 0.41 eV (46% of the mean size) in rev-vdW-DF2, 0.50 (55%) in r²SCAN+rVV10, 0.35 (39%) in optB88-vdW and 0.16 (18%) in RPBE. On average rev-vdW-DF2 put the 7 from the gas 0.56 eV (77%) too low, the 5 splittings on the surface 0.29 eV (31%) too low and the 3 recombinations 0.28 eV (22%) too high. In rev-vdW-DF2, 29 differences between them of over 0.2 eV (0.87 on average) were 58% off, and 86% had the right sign. So rev-vdW-DF2 missed our pass mark (0.2 eV and 25%, with differences under 50% off and 85% right in sign). RPBE met it. Trends between faces are barely tested. No measured case had a halogen, a precursor or a large ligand, or was on Mo or a silicide.", "Against 9 binding energies of H, O and small molecules on Ru, Rh and Ir, derived from measurements, the mean absolute error was 0.33 eV (29% of the mean size) in rev-vdW-DF2, 0.49 (43%) in r²SCAN+rVV10, 0.33 (29%) in optB88-vdW and 0.29 (25%) in RPBE. In rev-vdW-DF2, all of them were too strong. RPBE's error is mostly that of NH₃ and two alkanes, which it binds too weakly or not at all. In rev-vdW-DF2, 7 differences between them of over 0.2 eV (0.61 on average) were 25% off, and 100% had the right sign. So rev-vdW-DF2 missed our pass mark (0.2 eV and 25%, with differences under 50% off and 85% right in sign). Trends between faces are barely tested. No measured case had a halogen, a precursor or a large ligand, or was on Mo or a compound."], "this_network": {"fragments": 58, "steps": {"with a saddle": 76, "with an estimated top": 1}, "layers": 7}, "how_steps_are_given": "Each functional's list is the reaction energy and the barrier (electronic, in eV), and log10 of the rate constant per second at 200, 300 and 400 °C. All are for the bare face, and count from reactants that lie apart, so crowding changes them. A rate is the constant times each reactant's coverage, and a landing's is for one site at its dose's pressure. The bonds and the prefactor are rev-vdW-DF2's, and the prefactor goes with the electronic barrier at 300 °C. The lists of fastest steps rank only scissions, chosen transfers and desorption, and not additions or most other reverse steps, which may be faster.", "cycle": {"simulation": "rev-vdW-DF2's at 75 °C", "outcome": "self-limited growth", "its last cycle's balance for each Rh atom, to two figures, without traces but with side reactions, which an endless supply of gas can make huge": "Rh(CH2CHCH2)3(g) + 8.2e+06 chd(g) → Rh(s) + 200 cyclo[CH2CH2CH2CH2CHCH](g) + 8.2e+06 C6H6(g) + 3 CH3CHCH2(g) + 8.2e+06 H2(g)", "doubt": "For its gases to leave at 75 °C, the model's crowding has to weaken their binding: C6H6's by at least 1.1 eV. On a real face they may stay, or react in another way.", "route": "One closed route along that cycle's net flows, for one unit of Rh. Others run beside it, so its net reaction needn't be the balance.", "net": {"reaction": "Rh(CH2CHCH2)3(g) + 6 chd(g) → Rh(s) + 6 C6H6(g) + 3 CH3CHCH2(g) + 9/2 H2(g)", "electronic energy, and free energy at 200, 300 and 400 °C with each gas at 1 bar, in eV": {"rev-vdW-DF2": [-3.08, -8.13, -8.98, -9.85], "r²SCAN+rVV10": [-2.76, -7.82, -8.67, -9.53], "optB88-vdW": [-3.31, -8.37, -9.22, -10.08], "RPBE": [-3.96, -9.02, -9.87, -10.73]}, "agreement": "The functionals agree on the sign at 300 °C, where they differ by up to 1.20 eV, or 13% of its mean size.", "by_other_methods": {"about": "Enthalpy at 298 K, partly from measurement. The gases and the solid's free atoms are in each method, in Gaussians, with rev-vdW-DF2's vibrations. The atoms condense by their elements' measured enthalpies of sublimation (CRC Handbook, 2000), and a compound forms from its elements in rev-vdW-DF2. It has no spin–orbit coupling, whose lowering of a heavy atom would put deposition further downhill. No rate or simulation uses it. Against the tabulated enthalpies of 12 reductions of gaseous halides and oxides by H₂, the mean absolute error was 0.46 eV (20% of the mean size) in ωB97M-V, 0.55 (23%) in ωB97M(2) and 0.35 (15%) in CCSD(T). So ωB97M-V missed our pass mark (0.5 eV and 15%). On the 26 reactions by which the slabs' methods were checked, the mean absolute error was 0.72 eV (21% of the mean size) in ωB97M-V, 0.85 (25%) in ωB97M(2) and 0.32 (9.4%) in CCSD(T). On the 3 that burn ligands, the mean absolute error was 1.68 eV (2.7% of the mean size) in ωB97M-V, 1.68 (2.7%) in ωB97M(2) and 0.32 (2.1%) in CCSD(T) (on the 1 that gave a value). No scored case had Rh or Ir.", "enthalpy_at_25_°C_eV": {"CCSD(T)": -3.28, "ωB97M-V": -3.97, "ωB97M(2)": -3.27}}}, "doses": [{"dose": "Rh(CH2CHCH2)3", "sum": "Rh(CH2CHCH2)3(g) → Rh(s) + 3 CHCHC* + 9/2 H2(g)", "steps": [{"step": "Rh(CH2CHCH2)3(g) → Rh(CH2CHCH2)3*", "rev-vdW-DF2": [-2.86, 0.0, 3.7, 3.7, 3.7], "r²SCAN+rVV10": [-3.39, 0.0, 3.7, 3.7, 3.7], "optB88-vdW": [-2.84, 0.0, 3.7, 3.7, 3.7], "RPBE": [-0.22, 0.0, 0.7, 0.2, -0.1]}, {"step": "Rh(CH2CHCH2)3* → Rh(CH2CHCH2)2* + CH2CHCH2*", "rev-vdW-DF2": [-0.93, 0.0, 13.0, 13.1, 13.1], "r²SCAN+rVV10": [-1.04, 0.0, 13.0, 13.1, 13.1], "optB88-vdW": [-0.96, 0.02, 13.0, 13.1, 13.1], "RPBE": [-1.23, 0.0, 13.0, 13.1, 13.1], "bonds_at_the_saddle": "Rh–C 2.63 Å", "log10_prefactor": 13.1}, {"step": "Rh(CH2CHCH2)2* → Rh(CH2CHCH2)(CH2CHCH)* + H*", "rev-vdW-DF2": [-0.5, 0.34, 9.9, 10.4, 10.7], "r²SCAN+rVV10": [-0.62, 0.27, 10.7, 11.0, 11.3], "optB88-vdW": [-0.41, 0.45, 8.8, 9.4, 9.9], "RPBE": [-0.34, 0.49, 8.4, 9.1, 9.6], "bonds_at_the_saddle": "C–H 1.39 Å", "log10_prefactor": 13.4}, {"step": "Rh(CH2CHCH2)(CH2CHCH)* → Rh(CH2CHCH2)* + CH2CHCH*", "rev-vdW-DF2": [0.38, 0.4, 9.1, 9.8, 10.4], "r²SCAN+rVV10": [0.45, 0.46, 8.5, 9.4, 10.0], "optB88-vdW": [0.4, 0.43, 8.8, 9.6, 10.2], "RPBE": [0.1, 0.2, 11.3, 11.6, 11.9], "bonds_at_the_saddle": "Rh–C 3.12 Å", "log10_prefactor": 13.4}, {"step": "Rh(CH2CHCH2)* → Rh* + CH2CHCH2*", "rev-vdW-DF2": [0.16, 0.38, 8.5, 9.1, 9.5], "r²SCAN+rVV10": [0.1, 0.34, 9.0, 9.5, 9.8], "optB88-vdW": [0.17, 0.41, 8.1, 8.8, 9.2], "RPBE": [0.56, 0.82, 3.8, 5.2, 6.2], "bonds_at_the_saddle": "Rh–C 2.18 Å", "log10_prefactor": 12.4}, {"step": "CH2CHCH2* → CH2CHCH* + H*", "times": "2", "rev-vdW-DF2": [0.06, 0.53, 8.2, 9.0, 9.5], "r²SCAN+rVV10": [0.0, 0.5, 8.6, 9.3, 9.8], "optB88-vdW": [0.17, 0.66, 6.9, 7.9, 8.6], "RPBE": [0.19, 0.68, 6.7, 7.7, 8.4], "bonds_at_the_saddle": "C–H 1.60 Å", "log10_prefactor": 13.7}, {"step": "CH2CHCH* → CH2CHC* + H*", "times": "3", "rev-vdW-DF2": [-0.22, 0.32, 10.7, 11.1, 11.4], "r²SCAN+rVV10": [-0.28, 0.3, 10.9, 11.3, 11.5], "optB88-vdW": [-0.15, 0.4, 9.9, 10.4, 10.8], "RPBE": [-0.17, 0.38, 10.1, 10.6, 11.0], "bonds_at_the_saddle": "C–H 1.57 Å", "log10_prefactor": 13.9}, {"step": "CH2CHC* → CHCHC* + H*", "times": "3", "rev-vdW-DF2": [0.02, 0.55, 8.4, 9.2, 9.8], "r²SCAN+rVV10": [-0.09, 0.49, 9.1, 9.8, 10.3], "optB88-vdW": [0.13, 0.66, 7.2, 8.2, 9.0], "RPBE": [0.15, 0.68, 7.0, 8.1, 8.9], "bonds_at_the_saddle": "C–H 1.58 Å", "log10_prefactor": 14.1}, {"step": "2 H* → H2*", "times": "9/2", "rev-vdW-DF2": [0.57, 0.59, 7.6, 8.9, 9.8], "r²SCAN+rVV10": [0.62, 0.63, 7.1, 8.5, 9.4], "optB88-vdW": [0.53, 0.57, 8.1, 9.3, 10.1], "RPBE": [0.53, 0.55, 8.1, 9.3, 10.1], "bonds_at_the_saddle": "H–H 1.17 Å", "log10_prefactor": 14.1}, {"step": "H2* → H2(g)", "times": "9/2", "rev-vdW-DF2": [0.47, 0.47, 9.4, 10.2, 10.7], "r²SCAN+rVV10": [0.65, 0.65, 7.4, 8.6, 9.3], "optB88-vdW": [0.39, 0.39, 10.3, 10.9, 11.3], "RPBE": [0.22, 0.22, 12.0, 12.3, 12.6], "log10_prefactor": 14.3}, {"step": "Rh* → Rh(s)", "reaction_energy_eV": {"rev-vdW-DF2": -1.55, "r²SCAN+rVV10": -1.62, "optB88-vdW": -1.47, "RPBE": -1.36}}]}, {"dose": "chd", "sum": "6 chd(g) + 3 CHCHC* → 6 C6H6(g) + 3 CH3CHCH2(g)", "steps": [{"step": "chd(g) → chd*", "times": "6", "rev-vdW-DF2": [-2.4, 0.0, 5.0, 4.9, 4.9], "r²SCAN+rVV10": [-2.81, 0.0, 5.0, 4.9, 4.9], "optB88-vdW": [-2.3, 0.0, 5.0, 4.9, 4.9], "RPBE": [-0.7, 0.0, 5.0, 4.9, 4.9]}, {"step": "chd* → cyclo[CH2CHCHCHCHCH]* + H*", "times": "6", "rev-vdW-DF2": [-0.62, 0.29, 10.2, 10.7, 11.1], "r²SCAN+rVV10": [-0.73, 0.28, 10.3, 10.8, 11.1], "optB88-vdW": [-0.52, 0.32, 9.9, 10.4, 10.8], "RPBE": [-0.45, 0.31, 10.0, 10.5, 10.9], "bonds_at_the_saddle": "C–H 1.14 Å", "log10_prefactor": 13.3}, {"step": "cyclo[CH2CHCHCHCHCH]* → C6H6* + H*", "times": "6", "rev-vdW-DF2": [-0.6, 0.34, 10.4, 10.8, 11.2], "r²SCAN+rVV10": [-0.66, 0.33, 10.4, 10.9, 11.2], "optB88-vdW": [-0.53, 0.43, 9.5, 10.1, 10.5], "RPBE": [-0.47, 0.44, 9.3, 10.0, 10.4], "bonds_at_the_saddle": "C–H 1.51 Å", "log10_prefactor": 13.8}, {"step": "C6H6* → C6H6(g)", "times": "6", "rev-vdW-DF2": [2.39, 2.39, -7.8, -3.4, -0.4], "r²SCAN+rVV10": [2.81, 2.81, -12.3, -7.1, -3.5], "optB88-vdW": [2.21, 2.21, -5.9, -1.8, 1.0], "RPBE": [0.61, 0.61, 11.1, 12.2, 13.0], "log10_prefactor": 17.6}, {"step": "CHCHC* + H* → CH2CHC*", "times": "3", "rev-vdW-DF2": [-0.02, 0.53, 7.3, 8.4, 9.1], "r²SCAN+rVV10": [0.09, 0.58, 6.8, 8.0, 8.8], "optB88-vdW": [-0.13, 0.54, 7.3, 8.3, 9.1], "RPBE": [-0.15, 0.53, 7.4, 8.4, 9.1], "bonds_at_the_saddle": "C–H 1.58 Å", "log10_prefactor": 13.1}, {"step": "CH2CHC* + H* → CH2CHCH*", "times": "3", "rev-vdW-DF2": [0.22, 0.54, 7.4, 8.4, 9.2], "r²SCAN+rVV10": [0.28, 0.59, 7.0, 8.1, 8.9], "optB88-vdW": [0.15, 0.55, 7.4, 8.4, 9.2], "RPBE": [0.17, 0.55, 7.4, 8.4, 9.2], "bonds_at_the_saddle": "C–H 1.57 Å", "log10_prefactor": 13.2}, {"step": "CH2CHCH* + H* → CH2CHCH2*", "times": "3", "rev-vdW-DF2": [-0.06, 0.48, 7.8, 8.8, 9.4], "r²SCAN+rVV10": [0.0, 0.51, 7.5, 8.5, 9.2], "optB88-vdW": [-0.17, 0.48, 7.8, 8.7, 9.4], "RPBE": [-0.19, 0.49, 7.7, 8.6, 9.3], "bonds_at_the_saddle": "C–H 1.60 Å", "log10_prefactor": 13.0}, {"step": "CH2CHCH2* + H* → CH3CHCH2*", "times": "3", "rev-vdW-DF2": [0.39, 0.74, 5.0, 6.4, 7.4], "r²SCAN+rVV10": [0.47, 0.8, 4.3, 5.8, 6.9], "optB88-vdW": [0.31, 0.75, 4.8, 6.3, 7.3], "RPBE": [0.19, 0.69, 5.4, 6.8, 7.7], "bonds_at_the_saddle": "C–H 1.34 Å", "log10_prefactor": 12.9}, {"step": "CH3CHCH2* → CH3CHCH2(g)", "times": "3", "rev-vdW-DF2": [1.27, 1.27, 4.0, 6.2, 7.7], "r²SCAN+rVV10": [1.54, 1.54, 1.1, 3.8, 5.7], "optB88-vdW": [1.26, 1.26, 4.1, 6.3, 7.8], "RPBE": [0.29, 0.29, 13.0, 13.1, 13.1], "log10_prefactor": 17.4}]}]}, "competing_reactions": {"fastest_steps_of_each_reactant_and_ligand": {"Rh(CH2CHCH2)3*": [{"step": "Rh(CH2CHCH2)3* → Rh(CH2CHCH2)2* + CH2CHCH2*", "values": "as above"}, {"step": "Rh(CH2CHCH2)3* → Rh(CH2CHCH2)2(CH2CHCH)* + H*", "rev-vdW-DF2": [-0.78, 0.2, 11.9, 12.2, 12.3], "r²SCAN+rVV10": [-0.87, 0.2, 11.9, 12.1, 12.3], "optB88-vdW": [-0.7, 0.23, 11.5, 11.8, 12.0], "RPBE": [-0.73, 0.22, 11.7, 12.0, 12.2], "bonds_at_the_saddle": "C–H 1.56 Å", "log10_prefactor": 13.9}, {"step": "Rh(CH2CHCH2)3* + H* → Rh(CH2CHCH2)2* + CH3CHCH2*", "note": "Its top isn't a converged saddle, but is held where a learned potential's was.", "rev-vdW-DF2": [-0.54, 0.28, 11.2, 11.8, 12.2], "r²SCAN+rVV10": [-0.57, 0.31, 10.8, 11.5, 12.0], "optB88-vdW": [-0.65, 0.24, 11.6, 12.2, 12.6], "RPBE": [-1.05, 0.05, 13.0, 13.1, 13.1], "log10_prefactor": 14.3}, {"step": "Rh(CH2CHCH2)3* → Rh(CH2CHCH2)3(g)", "rev-vdW-DF2": [2.86, 2.86, -12.1, -6.6, -2.8], "r²SCAN+rVV10": [3.39, 3.39, -17.6, -11.2, -6.8], "optB88-vdW": [2.84, 2.84, -11.9, -6.5, -2.7], "RPBE": [0.22, 0.22, 13.0, 13.1, 13.1], "log10_prefactor": 18.5}], "chd*": [{"step": "chd* → cyclo[CH2CHCHCHCHCH]* + H*", "values": "as above"}, {"step": "chd* → chd(g)", "rev-vdW-DF2": [2.4, 2.4, -7.2, -2.7, 0.4], "r²SCAN+rVV10": [2.81, 2.81, -11.5, -6.3, -2.7], "optB88-vdW": [2.3, 2.3, -6.1, -1.9, 1.1], "RPBE": [0.7, 0.7, 11.0, 12.2, 13.1], "log10_prefactor": 18.4}], "CH2CHCH2*": [{"step": "CH2CHCH2* → CH2CHCH* + H*", "values": "as above"}]}, "the_precursor_alone": {"about": "One dose and purge of the precursor on the clean face at 400 °C, in rev-vdW-DF2's simulation.", "gases_given_off_less_taken_up_per_nm2": {"H2(g)": 9.4, "C2H2(g)": 1.9, "Rh(CH2CHCH2)3(g)": -1.7}, "left_on_each_nm2": {"CCHC*": 3.6, "C2*": 0.53, "C*": 0.11}, "one_of_its_routes": "Rh(CH2CHCH2)3(g) → Rh(s) + 3 CCHC* + 6 H2(g)", "steps": [{"step": "Rh(CH2CHCH2)3(g) → Rh(CH2CHCH2)3*", "values": "as above"}, {"step": "Rh(CH2CHCH2)3* → Rh(CH2CHCH2)2* + CH2CHCH2*", "values": "as above"}, {"step": "Rh(CH2CHCH2)2* → Rh(CH2CHCH2)(CH2CHCH)* + H*", "values": "as above"}, {"step": "Rh(CH2CHCH2)(CH2CHCH)* → Rh(CH2CHCH2)* + CH2CHCH*", "values": "as above"}, {"step": "Rh(CH2CHCH2)* → Rh* + CH2CHCH2*", "values": "as above"}, {"step": "CH2CHCH2* → CH2CHCH* + H*", "times": "2", "values": "as above"}, {"step": "CH2CHCH* → CH2CHC* + H*", "times": "3", "values": "as above"}, {"step": "CH2CHC* → CHCHC* + H*", "times": "3", "values": "as above"}, {"step": "CHCHC* → CCHC* + H*", "times": "3", "rev-vdW-DF2": [0.23, 0.75, 6.4, 7.6, 8.4], "r²SCAN+rVV10": [0.19, 0.75, 6.4, 7.6, 8.4], "optB88-vdW": [0.32, 0.84, 5.5, 6.8, 7.8], "RPBE": [0.29, 0.81, 5.8, 7.1, 8.0], "bonds_at_the_saddle": "C–H 1.63 Å", "log10_prefactor": 14.2}, {"step": "2 H* → H2*, with no saddle by assumption", "times": "6", "note": "Many starts of H2* fell apart as they relaxed on the learned potential PET-MAD, so the simulation lets it split and rejoin with no saddle, beside any path that has one. DFT didn't test that.", "reaction_energy_eV": {"rev-vdW-DF2": 0.57, "r²SCAN+rVV10": 0.62, "optB88-vdW": 0.53, "RPBE": 0.53}}, {"step": "H2* → H2(g)", "times": "6", "values": "as above"}, {"step": "Rh* → Rh(s)", "values": "as above"}]}, "by_thermodynamics": {"about": "Each reactant's most favourable overall reaction by itself or with the film, whatever its rate, among the calculated solids and this network's gases, by rev-vdW-DF2's free energy at 300 °C.", "Rh(CH2CHCH2)3": {"reaction": "Rh(CH2CHCH2)3(g) → Rh(s) + 21/4 C(s) + 15/4 CH4(g)", "electronic energy, and free energy at 200, 300 and 400 °C with each gas at 1 bar, in eV": {"rev-vdW-DF2": [-5.27, -6.95, -7.27, -7.58], "r²SCAN+rVV10": [-5.4, -7.09, -7.41, -7.71], "optB88-vdW": [-5.31, -6.99, -7.31, -7.62], "RPBE": [-4.77, -6.46, -6.78, -7.08]}, "agreement": "The functionals agree on the sign at 300 °C, where they differ by up to 0.63 eV, or 9% of its mean size."}, "chd": {"reaction": "chd(g) → 4 C(s) + 2 CH4(g)", "electronic energy, and free energy at 200, 300 and 400 °C with each gas at 1 bar, in eV": {"rev-vdW-DF2": [-2.61, -3.19, -3.29, -3.38], "r²SCAN+rVV10": [-2.76, -3.33, -3.44, -3.53], "optB88-vdW": [-2.65, -3.22, -3.32, -3.42], "RPBE": [-2.14, -2.71, -2.81, -2.91]}, "agreement": "The functionals agree on the sign at 300 °C, where they differ by up to 0.63 eV, or 20% of its mean size."}}, "decomposition_in_the_gas": {"method": "Single points in Gaussian bases in our DFT code, on PBE0-D3(BJ) structures, for the single steps that a search with the learned potential OrbMol-v2 found likeliest. Saddles have transition-state theory's rates, and bonds that break without one a ceiling, from rejoining at every collision. The rates are for 10 Pa of the vapour in 100 Pa of N2, and are forward ones alone, so less is lost where the products rejoin. Surfaces, chains and routes of several steps aren't counted, and can be far faster. Against 5 measured rates of silanes' and aluminium alkyls' eliminations at high pressure, the rates were off by a mean factor of 18.1 in ωB97M-V, 19.8 in PBE0-D3(BJ) and 86.0 in r²SCAN-D4. As free-energy barriers, in ωB97M-V, 8 differences between them of over 0.2 eV (0.68 on average) were 29% off, and 100% had the right sign. So ωB97M-V missed our pass mark (tenfold, with differences under 50% off and 85% right in sign). No transition metal's rate was checked, nor the slowing at low pressure. These rates aren't in the simulation.", "Rh(CH2CHCH2)3": {"fastest_at_400_°C": "Rh(CH2CHCH2)3 → Rh(CH2CHCH2)2 + CH2CHCH2", "doubts": ["Some of these results are doubtful; see the notes after them."], "log10 of a ceiling on the calculated channels' forward rate per second at 200, 300 and 400 °C": {"ωB97M-V": [-1.8, 1.6, 3.9], "PBE0-D3(BJ)": [-2.3, 1.6, 4.2], "r²SCAN-D4": [-3.0, 1.0, 3.7], "ωB97M(2)": [-7.4, -2.7, 0.6], "CCSD(T)": [-5.3, -1.0, 2.1]}, "notes_on_the_results": {"doubts": ["The total lacks Rh(CH2CHCH2)3 → RhH(CH2CHCH2)2 + CH2CCH2, which has no rate but may be faster.", "ωB97M-V's energy of Rh(CH2CHCH2)3 → Rh(CH2CHCH2)2 + CH2CHCH2 is 34 kJ/mol below CCSD(T)'s 261 (both electronic), so the main value is unsure.", "The energy of Rh(CH2CHCH2)3 → Rh(CH2CHCH2)2 + CH2CHCH2 by ωB97M(2) lies 51 kJ/mol outside the other functionals' 221 to 227 (all electronic). Either side may be wrong."]}}, "chd": {"fastest_at_400_°C": "chd → cyclo[CH2CHCHCHCHCH] + H", "doubts": ["A molecule with a ring or a multiple bond often falls apart fastest by a shift of hydrogen, a retro-ene step or its ring's opening, which the total lacks."], "log10 of a ceiling on the calculated channels' forward rate per second at 200, 300 and 400 °C": {"ωB97M-V": [-17.9, -11.9, -7.6], "PBE0-D3(BJ)": [-15.8, -10.2, -6.2], "r²SCAN-D4": [-14.8, -9.3, -5.4], "ωB97M(2)": [-18.4, -12.3, -7.9], "CCSD(T)": [-18.5, -12.3, -8.0]}}}}, "simulated_growth": {"about": "Simulated every 25 °C. Growth is the metal's atoms a nm² in the last cycle, and counts from 0.15. It's unlimited, as in chemical vapour deposition, if it's over 30 or if a dose of the precursor by itself still deposits over a quarter as much after 200 to 1,900 s of it, on the shared steps, which lack any traps or routes that this cycle's add. That deposit may then still be changing, by tenfold or more. What one reactant deposits otherwise is named at about that share, and etching is a net loss of the metal. Such rates assume an endless supply of gas. Self-limited growth needn't be saturated, since the cycle may clear the residues that stop a reactant by itself. A window is where growth is self-limited, the metal's share of the deposit is within 9 at.% of the film's, the precursor doesn't go on depositing with its residues, and no foreign solid is named. One is named only if it's favoured at the end of every dose (in unlimited growth, of the precursor's), among the elements and the incomplete set of compounds, nearly all binary, that were calculated. The face also has to hold over one atom a nm² of each of its foreign elements, even if only in whole ligands, so a solid may be favoured within a window too. Of several, the one that gains most for each of its atoms is named, though another may be more stable. Where the cycles swing, and no solid passes that test in all of them, one that passes it in over half of them is named. Wherever growth passed those tests as self-limited, up to five cycles were also run with the precursor's dose 100 times as long, and likewise with that of any co-reactant with Al or Zn. The precursor's part of a deposit is its metal, and that co-reactant's is all the rest. Unless that part was then under 4.5 atoms a nm², or under 7.5 times the usual growth, whole runs followed with the dose 10 and 100 times as long, and one that swings gives its mean. A rise from one length to the next is steep if each usual dose's length adds over 0.15 atoms a nm², and over a quarter of the usual growth. Growth doesn't count as self-limited where that part passes 45 atoms a nm² (80 for the precursor on a metal, with a co-reactant of Si or B, or with one of Al or Zn where the precursor alone deposits under 0.15) with or after a steep rise, even if it then levels off. Where the hundredfold dose gave under 45, but over 13.5 and over 22.5 times the usual growth, a dose 1,000 times as long was run too, which counts only if its own rise is steep. All those runs start from the clean face, which a longer dose can poison sooner, so a rise can be missed. The amounts are given up to 400 °C, and not for the further runs. All four functionals put every checked deposition from a halide, a carbonyl or RuO4 too far uphill, by about half of its enthalpy's mean size, so a lack of growth, or etching, may be false even where they agree.", "doubt": "As the precursor lands, a ligand already lets go of much of its hold on the metal, so its binding includes that, and its first barriers aren't those of the whole molecule. Whether a search finds such a form is partly chance, and can make similar precursors' binding differ by over 2 eV. The precursor's carbon has no sink in the model's main runs, so any that stays shuts the face, and limits the growth by assumption. A lack of deposition by the precursor alone, or a window's upper end, is therefore no sign that it's stable. In the other limit, if its carbon can also become graphite with no barrier, which may be too easy, the precursor alone first goes on depositing at 175 °C in rev-vdW-DF2. Only bare C atoms and chains become graphite, so any other fragments can jam the face, and delay that by over 100 K. Whether rev-vdW-DF2 has a window rests on which adsorbates are assumed to crowd each other.", "rev-vdW-DF2": {"outcomes": {"50 to 75 °C": "self-limited growth", "100 to 125 °C": "self-limited growth, with solid C favoured", "150 to 625 °C": "no growth of Rh, with solid C favoured", "650 °C": "unlimited growth, with solid C favoured"}, "°C": [100, 150, 200, 250, 300, 350, 400], "Rh in a cycle": [1.3, 0.062, 0.0062, 0.0082, 0, 0, 0], "Rh from the precursor alone, with no sink for its carbon": [0, 0, 0, 0, 0.0053, 0.045, 0.34], "Rh from the precursor alone, if its residues can form solids, and its carbon graphite, with no barrier": [0, 0, 1.4, 2.3, 20, 260, 140000], "still_changing_in_the_last_cycle": "150 °C", "earlier_cycles_that_did_grow_where_the_last_doesn't,_if_ten_or_more": {"150 °C": 20}, "C left in broken ligands by its first dose": [12, 12, 12, 12, 12, 12, 12]}, "r²SCAN+rVV10": {"outcomes": {"50 to 100 °C": "self-limited growth", "125 to 150 °C": "self-limited growth, with solid C favoured", "175 to 275 °C": "no growth of Rh", "300 to 650 °C": "no growth of Rh, with solid C favoured"}, "°C": [100, 150, 200, 250, 300, 350, 400], "Rh in a cycle": [1.3, 0.64, 0.0074, 0.0059, 0, 0, 0], "Rh from the precursor alone, with no sink for its carbon": [0, 0, 0, 0, 0, 0.01, 0.074], "Rh from the precursor alone, if its residues can form solids, and its carbon graphite, with no barrier": [0, 0, 1.4, 1.6, 7.0, 75, 140000], "still_changing_in_the_last_cycle": "175 °C", "C left in broken ligands by its first dose": [12, 12, 12, 12, 12, 12, 12]}, "optB88-vdW": {"outcomes": {"50 to 125 °C": "self-limited growth, with solid C favoured", "150 to 575 °C": "no growth of Rh, with solid C favoured", "600 to 650 °C": "unlimited growth, with solid C favoured"}, "°C": [100, 150, 200, 250, 300, 350, 400], "Rh in a cycle": [1.2, 0.011, 0.007, 0.0096, 0, 0, 0], "Rh from the precursor alone, with no sink for its carbon": [0, 0, 0, 0.029, 0.4, 2.7, 5.5], "Rh from the precursor alone, if its residues can form solids, and its carbon graphite, with no barrier": [0, 0.0058, 1.4, 3.6, 43, 470, 140000], "still_changing_in_the_last_cycle": "125 to 150 °C", "earlier_cycles_that_did_grow_where_the_last_doesn't,_if_ten_or_more": {"150 °C": 21, "175 °C": 11}, "C left in broken ligands by its first dose": [12, 12, 12, 12, 12, 12, 12]}, "RPBE": {"outcomes": {"50 to 500 °C": "no growth of Rh, with solid C favoured", "525 to 650 °C": "unlimited growth, with solid C favoured"}, "°C": [100, 150, 200, 250, 300, 350, 400], "Rh in a cycle": [0, 0, 0, 0, 0, 0, 0], "Rh from the precursor alone, with no sink for its carbon": [0, 0, 0, 0, 0, 0.011, 0.046], "Rh from the precursor alone, if its residues can form solids, and its carbon graphite, with no barrier": [0, 1.1, 20, 34, 22, 16, 11], "where_the_layer_swings_from_cycle_to_cycle_so_that_the_last_ones'_mean_is_given": "450 to 475 °C", "C left in broken ligands by its first dose": [9.2, 7.8, 5.4, 4.3, 4.0, 3.9, 3.8], "at_400_°C_where_the_cycles_give_no_growth": {"left_on_each_nm2": {"CCHCHC*": 3.7, "C*": 0.6, "C2*": 0.059}}}, "rev-vdW-DF2, if every adsorbate crowds every other": {"50 °C": "no growth of Rh", "75 to 100 °C": "no growth of Rh, with solid C favoured", "125 to 150 °C": "self-limited growth, with solid C favoured", "175 to 650 °C": "no growth of Rh, with solid C favoured"}}, "one_simulated_cycle": {"about": "Cycle 100 of rev-vdW-DF2's simulation at 75 °C, on each nm². Only the largest amounts are given.", "doses": [{"dose": "Rh(CH2CHCH2)3", "gases_given_off_less_taken_up": {"H2(g)": 6.3, "C6H6(g)": 3.0, "Rh(CH2CHCH2)3(g)": -1.4, "CH3CHCH2(g)": 0.22}, "left_after_its_purge": {"CHCHC*": 2.9, "H*": 1.1, "CCHC*": 1.1}}, {"dose": "chd", "gases_given_off_less_taken_up": {"chd(g)": -12000000, "C6H6(g)": 12000000, "H2(g)": 12000000, "cyclo[CH2CH2CH2CH2CHCH](g)": 290, "CH3CHCH2(g)": 4.0}, "left_after_its_purge": {"C6H6*": 3.0, "H*": 1.0}}]}, "simulated_window_up_to_400_°C": {"rev-vdW-DF2": "50 to 75 °C", "r²SCAN+rVV10": "50 to 100 °C", "optB88-vdW": "none", "RPBE": "none", "agreement": "The functionals disagree on whether there is one.", "rev-vdW-DF2, if every adsorbate crowds every other": "none", "what the precursor's own deposition leaves of each window if its carbon can also become graphite with no barrier": {"rev-vdW-DF2": "50 to 75 °C", "r²SCAN+rVV10": "50 to 100 °C"}, "caveat": "Within rev-vdW-DF2's window, a long dose of the precursor by itself favours solid C. It might go on decomposing on that solid, which the model can't show, so a real window may end far lower.", "solids_within_a_cycle": "At 75 °C rev-vdW-DF2 favours solid C after Rh(CH2CHCH2)3, by 0.43 eV an atom. The model keeps such atoms on top, for another dose to remove, so a real film may be less pure, or that solid.", "self-limited growth, without the window's other conditions": {"rev-vdW-DF2": "50 to 125 °C", "r²SCAN+rVV10": "50 to 150 °C", "optB88-vdW": "50 to 125 °C", "RPBE": "none"}}}